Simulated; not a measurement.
{"formula": "Ba3ScU2O9", "space_group": "Cm", "property": "magnetic ground state among collinear orders", "method": {"name": "r²SCAN+U (U = 1 eV on uranium)", "program": "dft", "known_error": "On oxides and halides of Ce and uranium we have tested it on only two measured magnets, which are too few to give its error."}, "notes": ["The moments are spins alone, and a site's is that within a sphere whose radius is about 0.4 of its atom's shortest bond.", "A label such as U2 counts that element's sites, in the structure's order.", "The values with spin–orbit coupling rest on a further run, with no atom moved and the spins started along c. All the others leave it out. A small change in an actinide's spin doesn't show that the coupling matters little.", "The moments on uranium are the spins alone, without the orbital moment, which opposes the spin and is usually as large or larger. The real moments on uranium, and their order, may be quite different, or they may vanish.", "In our tests on UO₂, CeO₂ and CeF₃, the gap in r²SCAN+U was about 1 to 3 eV too narrow (against the measured gaps in Chen and Kaltsoyannis, J. Phys. Chem. C 126, 11426, 2022; Lukens et al., Chemical Science, 2023; and Itoh et al., Journal of Luminescence, 2009).", "With spin–orbit coupling a gap in r²SCAN+U is usually too narrow, so it needn't be nearer the real one than the gap without.", "With a U, an order of the f orbitals can distort a crystal far more than it really does."], "caution": "Some of these results are doubtful; see the notes after them.", "structure": {"cell": {"a": 10.563, "b": 6.109, "c": 7.526, "beta": 90.29}, "sites": [["Ba", "2a", 0, 0, 0], ["Ba", "2a", 0.331, 0, 0.6574], ["Ba", "2a", 0.664, 0, 0.3171], ["Sc", "2a", 0.3304, 0, 0.1548], ["U", "2a", 0.661, 0, 0.8369], ["U", "2a", 0.9985, 0, 0.4802], ["O", "2a", 0.174, 0, 0.3406], ["O", "2a", 0.4763, 0, 0.9759], ["O", "2a", 0.8278, 0, 0.6356], ["O", "4b", 0.0748, 0.2446, 0.6573], ["O", "4b", 0.2349, 0.244, 0.0093], ["O", "4b", 0.4239, 0.2478, 0.3112]], "relaxed_in": "r²SCAN+U (U = 1 eV on uranium)", "starting_structure": "a calculated one from the Alexandria database"}, "values": {"magnetic_order": "ferromagnetic", "kind_of_order_is_decided_in_this_method": false, "net_moment_μB_per_formula_unit": 3.0, "magnetisation_T": 0.14, "site_moments_μB": {"U2": 0.9, "U1": 1.58, "O4": -0.04, "O3": -0.03}, "with_spin_orbit": {"sizes_of_spin_moments_μB": {"U": {"from": 0.85, "to": 1.47}}, "net_spin_moment_μB_per_formula_unit": 2.84}, "without_it_on_the_same_k_points": {"sizes_of_spin_moments_μB": {"U": {"from": 0.9, "to": 1.58}}, "net_spin_moment_μB_per_formula_unit": 3.0}, "list_of_orders_from_another_structure_or_filling": [{"order": "spins opposed in half of the U–U pairs at 4.41 Å, none at 4.44 Å and 1/3 at 6.11 Å", "energy_meV_per_magnetic_atom": -0.1}, {"order": "parallel spins", "energy_meV_per_magnetic_atom": 0}, {"order": "spins opposed in half of the U–U pairs at 4.41 Å, none at 4.44 Å and 2/3 at 6.11 Å", "energy_meV_per_magnetic_atom": 0.0}, {"order": "spins opposed in all of the U–U pairs at 4.41 Å, none at 4.44 Å and 2/3 at 6.11 Å", "energy_meV_per_magnetic_atom": 0.3}, {"order": "spins opposed in all of the U–U pairs at 4.41 Å, all at 4.44 Å and none at 6.11 Å", "energy_meV_per_magnetic_atom": 31}]}, "ground_state": {"method": "r²SCAN+U", "program": "dft", "energy_above_hull_meV_per_atom": 26}, "notes_on_the_results": {"notes": ["By their coarse meshes of k-points, the list's energies can be several meV off.", "The runs in the list of orders had another structure, spin state or filling of the orbitals than the ground state, so their energies don't measure the coupling of its spins.", "The crystal's relaxation began in space group P-3m1 with 15 atoms in the primitive cell, and didn't keep that symmetry.", "The magnetic order is undecided, since an order that lay near or below parallel spins in rougher runs has no final run on this structure. The values are for the lowest that has one. The pairs that O bridges at over 140° are U–O–U at 4.41 Å (178°) and 4.47 Å (172°).", "This is the lowest state found from 14 collinear starts. The list's distances and energies, per U, are from rougher runs with fewer k-points, on the structure to which parallel spins first relaxed. With the two compared states relaxed and with the full k-points, the best other state (spins opposed in all of the pairs at 4.41 Å, all at 4.44 Å and none at 6.11 Å) lies 1.1 meV per U higher. The list leaves out further states, from +0.5 up.", "Parallel spins gain 95 meV per U by a distortion that changes the crystal's symmetry, to which an opposed order led. Much of that gain may come from another filling of the f orbitals, and not from the atoms' moves.", "Another order, which lay 0.1 meV per U below parallel spins in the rougher runs, has no final run on this state's structure. So their lead may be smaller.", "The electrons with a U may settle in several states, and this is the lowest that a search found in this cell. The orbitals with a U have less symmetry than the starting structure, and the atoms were free to follow. A run that starts from free atoms' orbitals, with high parallel spins, ends instead in a metal. That lies 6 meV per atom above the lowest state that a search of the orbitals finds, with both on a starting guess that a learned potential had relaxed and DFT hadn't."]}}